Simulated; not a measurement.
{"formula": "SrZnOSe", "space_group": "Cmc2_1", "property": "elastic stiffness", "method": {"name": "r²SCAN, from the stresses under strains of about 1% with the atoms relaxed, at 0 K", "program": "dft", "known_error": "In our tests of r²SCAN on semiconductors and insulators without moments, the bulk modulus was typically 6% from the measured one (167 crystals), and the shear modulus 4%, mostly too high (57)."}, "notes": ["The constants are the independent ones, in Voigt's notation, with x along a and y in the plane of a and b.", "The first three moduli are a polycrystal's, as Hill's means of Reuss's and Voigt's bounds, and they give the sound speeds and the Debye temperature. The hydrostatic bulk modulus is a single crystal's, in the limit of zero pressure. The minimum conductivity is Cahill's estimate of what vibrations alone would carry in the same solid fully disordered, at high temperature, and isn't the crystal's.", "An elastically stable crystal can still have unstable vibrations.", "The remaining notes are on the crystal's structure and ground state.", "The gap in r²SCAN is typically 20 to 30% too narrow, by our tests."], "caution": "The crystal's structure or ground state is in some doubt; see the notes after the results.", "structure": {"cell": {"a": 4.055, "b": 13.526, "c": 6.13}, "sites": [["Sr", "4a", 0, 0.1484, 0], ["Zn", "4a", 0, 0.4393, 0.0967], ["O", "4a", 0, 0.4432, 0.4184], ["Se", "4a", 0, 0.1629, 0.4999]], "relaxed_in": "r²SCAN", "starting_structure": "a calculated one from the Open Quantum Materials Database"}, "values": {"bulk_modulus_GPa": 61.9, "shear_modulus_GPa": 29.6, "young_modulus_GPa": 76.6, "poisson_ratio": 0.29, "elastically_stable": true, "elastic_constants_GPa": {"C11": 111, "C12": 53.5, "C13": 22.9, "C22": 82.6, "C23": 34.3, "C33": 146, "C44": 24.4, "C55": 20.4, "C66": 38.8}, "density_g_per_cm3": 4.9, "hydrostatic_bulk_modulus_GPa": 61.4, "bulk_modulus_bounds_GPa": [61.4, 62.4], "shear_modulus_bounds_GPa": [27.2, 32.0], "universal_anisotropy_index": 0.9, "bulk_over_shear_modulus": 2.09, "young_moduli_along_x_y_z_GPa": [76.5, 53.0, 132], "linear_compressibilities_along_x_y_z_per_TPa": [4.56, 7.32, 4.4], "longitudinal_sound_speed_km_per_s": 4.55, "transverse_sound_speed_km_per_s": 2.46, "mean_sound_speed_km_per_s": 2.74, "debye_temperature_K": 296, "minimum_lattice_thermal_conductivity_W_per_m_K": 0.69}, "ground_state": {"method": "r²SCAN", "program": "dft", "energy_above_hull_meV_per_atom": 21, "magnetic_order": "none"}, "notes_on_the_results": {"notes": ["The remaining notes are on the crystal's structure and ground state.", "Another structure of this formula, one from OQMD in space group P6_3mc, lies 21 meV per atom below the crystal."]}, "run_times": {"this_property": ["r²SCAN relaxation in a fixed cell for the elastic constants, 6 runs (8 atoms, 144 k-points): from 11 s to 27 s (both of those: 5 steps) on 16 vCPUs (Intel Xeon), summing to 2.0 min.", "r²SCAN relaxation in a fixed cell for the elastic constants (8 atoms, 144 k-points, 2 steps): 28 s on 4 vCPUs (Intel Xeon).", "Together these used 34 vCPU-minutes."]}}